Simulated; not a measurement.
{"formula": "Nd3Ni6Ga2", "space_group": "Im-3m", "property": "plasma frequency and Fermi velocity", "method": {"name": "r²SCAN", "program": "Our DFT code and BoltzTraP2 26.3.1", "known_error": "In our tests on 28 metals, its plasma frequencies missed the measured ones by 13% in the median and were mostly too high, most of all in the magnets Fe and FeSn, at 1.7 and 2.6 times the measured."}, "notes": ["BoltzTraP2 interpolated the bands from 165 irreducible k-points. The sums over the Fermi surface are at 300 K, without spin–orbit coupling. The plasma frequency is Drude's, unscreened. All electrons are taken to have one mean free path λ, which isn't calculated. Correlations that make electrons heavier are left out.", "The remaining notes are on the crystal's structure and ground state.", "Nd is calculated as trivalent, with its 4f electrons held in the core, so their moment and levels are left out. Its PAW file is pslibrary's, regenerated with an added f projector that was set by agreement with VASP."], "structure": {"cell": {"a": 8.999}, "sites": [["Nd", "12e", 0.2915, 0, 0], ["Ni", "24h", 0, 0.3345, 0.3345], ["Ga", "8c", 0.25, 0.25, 0.25]], "relaxed_in": "r²SCAN", "starting_structure": "a calculated one from the Materials Project"}, "values": {"plasma_frequency_eV": 2.04, "rms_fermi_velocity_1e5_m_per_s": 1.87, "resistivity_times_mean_free_path_1e-16_ohm_m2": 24.5}, "ground_state": {"method": "r²SCAN", "program": "our DFT code", "energy_above_hull_meV_per_atom": 15, "magnetic_order_without_4f_moments": "none"}, "notes_on_the_results": {"notes": ["On their own k-mesh, these sums have 0.76 states per eV and atom at the Fermi level."]}, "run_times": {"this_property": ["Our DFT code, r²SCAN single point with band energies (22 atoms, 5×5×5 k-mesh, bands at 16 k-points): 26 s on 4 vCPUs (AMD EPYC).", "Our DFT code, r²SCAN single point with band energies, 6 runs (22 atoms, 5×5×5 k-mesh): from 16 s (bands at 35 k-points) to 77 s (bands at 320 k-points) on 16 vCPUs (AMD EPYC), summing to 4.4 min.", "BoltzTraP2, band interpolation and Boltzmann transport, 4 runs (22 atoms, 14 bands): from 6 s (16 irreducible k-points) to 8 s (165 irreducible k-points) on 4 vCPUs (AMD EPYC), summing to 27 s.", "Together these used 74 vCPU-minutes."]}}